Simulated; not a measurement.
{"formula": "La2YInN", "space_group": "P4/mmm", "property": "Bader charges", "method": {"name": "r²SCAN+rVV10, with Bader's analysis of the density", "program": "our DFT code", "known_error": "In our tests on over 100 crystals, our DFT code's and VASP's mean charges of an element differed by 0.01 e in the median, and by about 0.3 e at most, in perchlorates, where our DFT code's match a calculation with all the electrons."}, "notes": ["A Bader charge is not an oxidation state: in a salt it's usually smaller, and in an alloy it also counts how the atoms share the space.", "Our own script averages the atoms' charges, and gives any maximum of the density on a bond between two like atoms of a non-metal or metalloid to those atoms.", "Electrons between the atoms, as in an electride, count as an atom's unless the density has a maximum there."], "values": {"mean_charges_e": {"La": 1.26, "Y": 1.46, "In": -2.03, "N": -1.94}, "mean_basin_volumes_Å3": {"La": 24.4, "Y": 18.9, "In": 43.4, "N": 15.5}}, "structure": {"cell": {"a": 5.111, "c": 4.848}, "sites": [["La", "2e", 0, 0.5, 0.5], ["Y", "1a", 0, 0, 0], ["In", "1c", 0.5, 0.5, 0], ["N", "1b", 0, 0, 0.5]], "relaxed_in": "r²SCAN+rVV10", "starting_structure": "a calculated one from the Alexandria database"}, "ground_state": {"method": "r²SCAN+rVV10", "program": "our DFT code", "energy_above_hull_meV_per_atom": 38, "magnetic_order": "none"}, "run_times": {"this_property": ["Our DFT code, r²SCAN+rVV10 single point with Bader charges (5 atoms, 686 k-points): 13 s on 4 vCPUs (AMD EPYC)."]}}